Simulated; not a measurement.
{"series": "exchange with a surface group, as the face changes (reaction: H₂O(g) + CH₃* → OH* + CH₄(g); crystal: InN; cover of the other sites: none; other atom's group: H; at a surface In atom)", "what_changes": "the face", "about": "These values are gathered from the members' own records, and the series may have further members that aren't given here. A pair of members is compared in the methods that have both. The methods disagree on it if two put it in opposite orders, each by more than any stated margin, and it's otherwise too close to tell if one is within that margin. Signs are counted likewise. A percentage is null where the mean size is within the margin. Agreement between methods doesn't show that they're right.", "quantities": [{"quantity": "the barrier from the lowest earlier minimum on the surface to the saddle, in eV", "methods_and_checks": ["Plane-wave PAW DFT on slabs in the DFT code, with no zero-point terms. A learned potential proposed the structures, r²SCAN+rVV10 converged them, and any other method is a single point on those. This sort of step hasn't been checked against measurements. Where 17 of our saddles' energies from the gas were set against experiments, mostly for small molecules on silicon and metals, r²SCAN+rVV10 was off by 0.38 eV on average (70% of their mean size), and too low in 16. On the same structures the error was 0.30 eV (55%) in rev-vdW-DF2, 0.28 eV (51%) in RPBE. RPBE has no dispersion term, so can put a state that dispersion binds, as it does a large adsorbed molecule, far too high. The methods' agreement is therefore also counted without it."], "members": [{"member": "(10-10)", "r²SCAN+rVV10": 0.83, "HSE06-D3(BJ)": 0.94, "rev-vdW-DF2": 0.83, "RPBE": 0.91}, {"member": "(11-20)", "note": "Its own record lists a doubt. In its lowest product the fragment is on a neighbouring In atom, and the group's own site is bare, so the reaction energy includes any difference between those sites.", "r²SCAN+rVV10": 1.22, "HSE06-D3(BJ)": 1.32, "rev-vdW-DF2": 1.2, "RPBE": 1.26}], "agreement": {"margin": 0.03, "all methods but RPBE": {"on_each_member's_sign": {"agree": 2, "disagree": 0}, "on_each_pair's_order": {"agree": 1, "disagree": 0}}, "all methods": {"on_each_member's_sign": {"agree": 2, "disagree": 0}, "on_each_pair's_order": {"agree": 1, "disagree": 0}}, "HSE06-D3(BJ) against r²SCAN+rVV10": {"on_each_member's_sign": {"agree": 2, "disagree": 0}, "on_each_pair's_order": {"agree": 1, "disagree": 0}, "mean_difference": 0.105, "mean_absolute_difference_as_percent_of_the_mean_size": 10.2, "mean_absolute_difference_in_changes_between_members_as_percent_of_their_mean_size": 2.6}, "rev-vdW-DF2 against r²SCAN+rVV10": {"on_each_member's_sign": {"agree": 2, "disagree": 0}, "on_each_pair's_order": {"agree": 1, "disagree": 0}, "mean_difference": -0.01, "mean_absolute_difference_as_percent_of_the_mean_size": 1.0, "mean_absolute_difference_in_changes_between_members_as_percent_of_their_mean_size": 5.1}, "RPBE against r²SCAN+rVV10": {"on_each_member's_sign": {"agree": 2, "disagree": 0}, "on_each_pair's_order": {"agree": 1, "disagree": 0}, "mean_difference": 0.06, "mean_absolute_difference_as_percent_of_the_mean_size": 5.9, "mean_absolute_difference_in_changes_between_members_as_percent_of_their_mean_size": 10.3}}}, {"quantity": "the largest rise on the whole way from the reactants to the products, any desorption included, in eV", "methods_and_checks": ["Plane-wave PAW DFT on slabs in the DFT code, with no zero-point terms. A learned potential proposed the structures, r²SCAN+rVV10 converged them, and any other method is a single point on those. This sort of step hasn't been checked against measurements. Where 17 of our saddles' energies from the gas were set against experiments, mostly for small molecules on silicon and metals, r²SCAN+rVV10 was off by 0.38 eV on average (70% of their mean size), and too low in 16. On the same structures the error was 0.30 eV (55%) in rev-vdW-DF2, 0.28 eV (51%) in RPBE. RPBE has no dispersion term, so can put a state that dispersion binds, as it does a large adsorbed molecule, far too high. The methods' agreement is therefore also counted without it."], "members": [{"member": "(10-10)", "r²SCAN+rVV10": 0.83, "HSE06-D3(BJ)": 0.94, "rev-vdW-DF2": 0.83, "RPBE": 0.91}, {"member": "(11-20)", "note": "Its own record lists a doubt. In its lowest product the fragment is on a neighbouring In atom, and the group's own site is bare, so the reaction energy includes any difference between those sites.", "r²SCAN+rVV10": 1.22, "HSE06-D3(BJ)": 1.32, "rev-vdW-DF2": 1.2, "RPBE": 1.26}], "agreement": {"margin": 0.03, "all methods but RPBE": {"on_each_member's_sign": {"agree": 2, "disagree": 0}, "on_each_pair's_order": {"agree": 1, "disagree": 0}}, "all methods": {"on_each_member's_sign": {"agree": 2, "disagree": 0}, "on_each_pair's_order": {"agree": 1, "disagree": 0}}, "HSE06-D3(BJ) against r²SCAN+rVV10": {"on_each_member's_sign": {"agree": 2, "disagree": 0}, "on_each_pair's_order": {"agree": 1, "disagree": 0}, "mean_difference": 0.105, "mean_absolute_difference_as_percent_of_the_mean_size": 10.2, "mean_absolute_difference_in_changes_between_members_as_percent_of_their_mean_size": 2.6}, "rev-vdW-DF2 against r²SCAN+rVV10": {"on_each_member's_sign": {"agree": 2, "disagree": 0}, "on_each_pair's_order": {"agree": 1, "disagree": 0}, "mean_difference": -0.01, "mean_absolute_difference_as_percent_of_the_mean_size": 1.0, "mean_absolute_difference_in_changes_between_members_as_percent_of_their_mean_size": 5.1}, "RPBE against r²SCAN+rVV10": {"on_each_member's_sign": {"agree": 2, "disagree": 0}, "on_each_pair's_order": {"agree": 1, "disagree": 0}, "mean_difference": 0.06, "mean_absolute_difference_as_percent_of_the_mean_size": 5.9, "mean_absolute_difference_in_changes_between_members_as_percent_of_their_mean_size": 10.3}}}, {"quantity": "the saddle's energy from the gas, in eV", "methods_and_checks": ["Plane-wave PAW DFT on slabs in the DFT code, with no zero-point terms. A learned potential proposed the structures, r²SCAN+rVV10 converged them, and any other method is a single point on those. This sort of step hasn't been checked against measurements. Where 17 of our saddles' energies from the gas were set against experiments, mostly for small molecules on silicon and metals, r²SCAN+rVV10 was off by 0.38 eV on average (70% of their mean size), and too low in 16. On the same structures the error was 0.30 eV (55%) in rev-vdW-DF2, 0.28 eV (51%) in RPBE. RPBE has no dispersion term, so can put a state that dispersion binds, as it does a large adsorbed molecule, far too high. The methods' agreement is therefore also counted without it."], "members": [{"member": "(10-10)", "r²SCAN+rVV10": -0.09, "HSE06-D3(BJ)": 0.09, "rev-vdW-DF2": 0.09, "RPBE": 0.52}, {"member": "(11-20)", "note": "Its own record lists a doubt. In its lowest product the fragment is on a neighbouring In atom, and the group's own site is bare, so the reaction energy includes any difference between those sites.", "r²SCAN+rVV10": -0.22, "HSE06-D3(BJ)": -0.01, "rev-vdW-DF2": -0.04, "RPBE": 0.52}], "agreement": {"margin": 0.03, "all methods but RPBE": {"on_each_member's_sign": {"agree": 0, "disagree": 1, "too_close_to_tell": 1}, "on_each_pair's_order": {"agree": 1, "disagree": 0}}, "all methods": {"on_each_member's_sign": {"agree": 0, "disagree": 2}, "on_each_pair's_order": {"agree": 0, "disagree": 0, "too_close_to_tell": 1}}, "HSE06-D3(BJ) against r²SCAN+rVV10": {"on_each_member's_sign": {"agree": 0, "disagree": 1, "too_close_to_tell": 1}, "on_each_pair's_order": {"agree": 1, "disagree": 0}, "mean_difference": 0.195, "mean_absolute_difference_as_percent_of_the_mean_size": 125.8, "mean_absolute_difference_in_changes_between_members_as_percent_of_their_mean_size": 23.1}, "rev-vdW-DF2 against r²SCAN+rVV10": {"on_each_member's_sign": {"agree": 1, "disagree": 1}, "on_each_pair's_order": {"agree": 1, "disagree": 0}, "mean_difference": 0.18, "mean_absolute_difference_as_percent_of_the_mean_size": 116.1, "mean_absolute_difference_in_changes_between_members_as_percent_of_their_mean_size": 0.0}, "RPBE against r²SCAN+rVV10": {"on_each_member's_sign": {"agree": 0, "disagree": 2}, "on_each_pair's_order": {"agree": 0, "disagree": 0, "too_close_to_tell": 1}, "mean_difference": 0.675, "mean_absolute_difference_as_percent_of_the_mean_size": 435.5, "mean_absolute_difference_in_changes_between_members_as_percent_of_their_mean_size": 100.0}}}, {"quantity": "the adsorption energy, in eV", "methods_and_checks": ["Plane-wave PAW DFT on slabs in the DFT code, with no zero-point terms. A learned potential proposed the structures, r²SCAN+rVV10 converged them, and any other method is a single point on those. This sort of step hasn't been checked against measurements. Where 17 of our saddles' energies from the gas were set against experiments, mostly for small molecules on silicon and metals, r²SCAN+rVV10 was off by 0.38 eV on average (70% of their mean size), and too low in 16. On the same structures the error was 0.30 eV (55%) in rev-vdW-DF2, 0.28 eV (51%) in RPBE. RPBE has no dispersion term, so can put a state that dispersion binds, as it does a large adsorbed molecule, far too high. The methods' agreement is therefore also counted without it."], "members": [{"member": "(10-10)", "r²SCAN+rVV10": -0.91, "HSE06-D3(BJ)": -0.85, "rev-vdW-DF2": -0.74, "RPBE": -0.38}, {"member": "(11-20)", "note": "Its own record lists a doubt. In its lowest product the fragment is on a neighbouring In atom, and the group's own site is bare, so the reaction energy includes any difference between those sites.", "r²SCAN+rVV10": -1.44, "HSE06-D3(BJ)": -1.33, "rev-vdW-DF2": -1.24, "RPBE": -0.74}], "agreement": {"margin": 0.03, "all methods but RPBE": {"on_each_member's_sign": {"agree": 2, "disagree": 0}, "on_each_pair's_order": {"agree": 1, "disagree": 0}}, "all methods": {"on_each_member's_sign": {"agree": 2, "disagree": 0}, "on_each_pair's_order": {"agree": 1, "disagree": 0}}, "HSE06-D3(BJ) against r²SCAN+rVV10": {"on_each_member's_sign": {"agree": 2, "disagree": 0}, "on_each_pair's_order": {"agree": 1, "disagree": 0}, "mean_difference": 0.085, "mean_absolute_difference_as_percent_of_the_mean_size": 7.2, "mean_absolute_difference_in_changes_between_members_as_percent_of_their_mean_size": 9.4}, "rev-vdW-DF2 against r²SCAN+rVV10": {"on_each_member's_sign": {"agree": 2, "disagree": 0}, "on_each_pair's_order": {"agree": 1, "disagree": 0}, "mean_difference": 0.185, "mean_absolute_difference_as_percent_of_the_mean_size": 15.7, "mean_absolute_difference_in_changes_between_members_as_percent_of_their_mean_size": 5.7}, "RPBE against r²SCAN+rVV10": {"on_each_member's_sign": {"agree": 2, "disagree": 0}, "on_each_pair's_order": {"agree": 1, "disagree": 0}, "mean_difference": 0.615, "mean_absolute_difference_as_percent_of_the_mean_size": 52.3, "mean_absolute_difference_in_changes_between_members_as_percent_of_their_mean_size": 32.1}}}, {"quantity": "the reaction energy, in eV", "methods_and_checks": ["Plane-wave PAW DFT on slabs in the DFT code, with no zero-point terms. A learned potential proposed the structures, r²SCAN+rVV10 converged them, and any other method is a single point on those. This sort of step hasn't been checked against measurements. Where 17 of our saddles' energies from the gas were set against experiments, mostly for small molecules on silicon and metals, r²SCAN+rVV10 was off by 0.38 eV on average (70% of their mean size), and too low in 16. On the same structures the error was 0.30 eV (55%) in rev-vdW-DF2, 0.28 eV (51%) in RPBE. RPBE has no dispersion term, so can put a state that dispersion binds, as it does a large adsorbed molecule, far too high. The methods' agreement is therefore also counted without it."], "members": [{"member": "(10-10)", "r²SCAN+rVV10": -0.77, "HSE06-D3(BJ)": -0.52, "rev-vdW-DF2": -0.67, "RPBE": -0.63}, {"member": "(11-20)", "note": "Its own record lists a doubt. In its lowest product the fragment is on a neighbouring In atom, and the group's own site is bare, so the reaction energy includes any difference between those sites.", "r²SCAN+rVV10": -0.8, "HSE06-D3(BJ)": -0.61, "rev-vdW-DF2": -0.73, "RPBE": -0.69}], "agreement": {"margin": 0.03, "all methods but RPBE": {"on_each_member's_sign": {"agree": 2, "disagree": 0}, "on_each_pair's_order": {"agree": 0, "disagree": 0, "too_close_to_tell": 1}}, "all methods": {"on_each_member's_sign": {"agree": 2, "disagree": 0}, "on_each_pair's_order": {"agree": 0, "disagree": 0, "too_close_to_tell": 1}}, "HSE06-D3(BJ) against r²SCAN+rVV10": {"on_each_member's_sign": {"agree": 2, "disagree": 0}, "on_each_pair's_order": {"agree": 0, "disagree": 0, "too_close_to_tell": 1}, "mean_difference": 0.22, "mean_absolute_difference_as_percent_of_the_mean_size": 28.0, "mean_absolute_difference_in_changes_between_members_as_percent_of_their_mean_size": 200.0}, "rev-vdW-DF2 against r²SCAN+rVV10": {"on_each_member's_sign": {"agree": 2, "disagree": 0}, "on_each_pair's_order": {"agree": 0, "disagree": 0, "too_close_to_tell": 1}, "mean_difference": 0.085, "mean_absolute_difference_as_percent_of_the_mean_size": 10.8, "mean_absolute_difference_in_changes_between_members_as_percent_of_their_mean_size": 100.0}, "RPBE against r²SCAN+rVV10": {"on_each_member's_sign": {"agree": 2, "disagree": 0}, "on_each_pair's_order": {"agree": 0, "disagree": 0, "too_close_to_tell": 1}, "mean_difference": 0.125, "mean_absolute_difference_as_percent_of_the_mean_size": 15.9, "mean_absolute_difference_in_changes_between_members_as_percent_of_their_mean_size": 100.0}}}]}